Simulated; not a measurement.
{"formula": "Ti2NiPt2CuAl2", "space_group": "P-4m2", "property": "Bader charges", "method": {"name": "r²SCAN, with Bader's analysis of the density", "program": "our DFT code", "known_error": "In our tests on over 100 crystals, our DFT code's and VASP's mean charges of an element differed by 0.01 e in the median, and by about 0.3 e at most, in perchlorates, where our DFT code's match a calculation with all the electrons."}, "notes": ["A Bader charge is not an oxidation state: in a salt it's usually smaller, and in an alloy it also counts how the atoms share the space.", "Our own script averages the atoms' charges, and gives any maximum of the density on a bond between two like atoms of a non-metal or metalloid to those atoms.", "Electrons between the atoms, as in an electride, count as an atom's unless the density has a maximum there.", "The values leave out spin–orbit coupling."], "caution": "The crystal's structure or ground state is in some doubt; see the notes after the results.", "structure": {"cell": {"a": 4.334, "c": 6.008}, "sites": [["Ti", "2g", 0, 0.5, 0.245], ["Ni", "1a", 0, 0, 0], ["Pt", "1b", 0.5, 0.5, 0], ["Pt", "1d", 0, 0, 0.5], ["Cu", "1c", 0.5, 0.5, 0.5], ["Al", "2g", 0, 0.5, 0.7506]], "relaxed_in": "r²SCAN", "starting_structure": "a calculated one from the Open Quantum Materials Database"}, "values": {"mean_charges_e": {"Ti": 1.51, "Ni": -0.73, "Pt": -2.65, "Cu": -0.57, "Al": 1.78}, "mean_basin_volumes_Å3": {"Ti": 9.3, "Ni": 14.8, "Pt": 25.8, "Cu": 14.5, "Al": 6.7}}, "ground_state": {"method": "r²SCAN", "program": "our DFT code", "energy_above_hull_meV_per_atom": 9, "magnetic_order": "antiferromagnetic", "kind_of_order_is_decided_in_this_method": false}, "notes_on_the_results": {"notes": ["The remaining notes are on the crystal's structure and ground state.", "The magnetic order is undecided, since the lowest states are too close to rank with confidence. Only some starts reach its moments, and DFT often gives such a metal moments that the real one lacks, so this one's may not be real."]}, "run_times": {"this_property": ["Our DFT code, r²SCAN single point with Bader charges (16 atoms, 384 k-points, spin-polarised): 70 s on 16 vCPUs (AMD EPYC)."]}}